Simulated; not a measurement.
{"formula": "HgNpSnBr6", "space_group": "P312", "property": "refractive index and optical absorption", "method": {"name": "r²SCAN+rVV10 by independent particles, moved to HSE06's gap, without excitons, local fields, phonons or spin–orbit coupling", "program": "dft", "known_error": "We have no test on magnets, and in our tests on 54 other crystals with direct gaps over 1.2 eV, it missed the refractive index measured below the gap by 3% on average."}, "notes": ["Spin–orbit coupling, which is left out, splits a partly filled f shell, and may change the gap and this spectrum markedly.", "The onsets share the error of HSE06's gap. We have no test on such magnets, and in our tests on four magnetic dioxides of actinides HSE06 missed the measured gap by 0.3 eV on average.", "The remaining notes are on the crystal's structure and ground state.", "A partly filled 5f shell has several states in r²SCAN, and a calculation can end in one that is up to 0.1 eV per atom above the lowest, with another gap and another ranking of the magnetic orders.", "The ground state's moments on neptunium are the spins alone, without the orbital moments that spin–orbit coupling brings. The real moments on neptunium, and their order, may be quite different, or they may vanish.", "r²SCAN puts the filled 5f levels of neptunium too high and the empty ones too low, so the real gap may be much wider than r²SCAN's, as it was by 1.5 to 2 eV in our tests of three dioxides.", "r²SCAN+rVV10 can choose the wrong magnetic order, or give one to a crystal that really has none."], "caution": "Some of these results are doubtful; see the notes after them.", "structure": {"cell": {"a": 7.531, "c": 7.118}, "sites": [["Hg", "1a", 0, 0, 0], ["Np", "1d", "1/3", "2/3", 0.5], ["Sn", "1f", "2/3", "1/3", 0.5], ["Br", "6l", 0.0182, 0.3822, 0.274]], "relaxed_in": "r²SCAN+rVV10", "starting_structure": "a calculated one from the Alexandria database"}, "values": {"refractive_index_at_long_wavelengths": 2.22, "electronic_permittivity": 4.93, "refractive_index_at_589_nm": 2.16, "refractive_index_at_589_nm_by_polarisation": {"across c": 2.22, "along c": 2.05}, "birefringence_at_long_wavelengths": 0.046, "birefringence_at_589_nm": 0.169, "abbe_number": null, "onset_of_direct_absorption_at_1_per_μm_eV": 1.14, "onset_above_band_gap_eV": 0.1, "onset_of_direct_absorption_at_10_per_μm_eV": 1.39, "direct_absorption_at_589_nm_per_μm": 6.5, "efficiency_of_an_ideal_solar_cell_0.5_μm_thick_by_direct_absorption_percent": 24.1}, "ground_state": {"method": "r²SCAN+rVV10", "program": "dft", "energy_above_hull_meV_per_atom": 152, "magnetic_order": "ferromagnetic", "kind_of_order_is_decided_in_this_method": false}, "notes_on_the_results": {"notes": ["Every transition is moved up by 0.64 eV, which makes the least direct gap 1.10 eV, as in HSE06. The band gap in HSE06 is 1.04 eV, and without phonons nothing is absorbed between the two.", "The transition across r²SCAN+rVV10's least direct gap, at Γ, is weak: its Kane energy 2|p|²/m is 0.14 eV, as a mean over polarisations (0.04 across c and 0.34 along c). That is summed over the 3 transitions within about 0.03 eV of the lowest. The first transition at that point whose mean Kane energy is 1 eV or more lies 2.53 eV higher.", "The polarisations' onsets lie close together: their spread, from where one reaches 1 per μm to where all do, is 0.04 eV.", "Up to 8 eV, the mean ε₂, smoothed by 0.1 eV, has 5 peaks, of which the lowest in energy and the most prominent are 3.8 at 1.4 eV, 0.92 at 2.1 eV, 5.9 at 5.0 eV and 5.2 at 6.6 eV.", "Light of 589 nm lies above the direct gap, so the index there is the real part of a complex one, which we haven't tested and which can change fast with the wavelength. The mean index rises by 0.0665 from 656 to 486 nm, for an Abbe number of 17.3, which doesn't count, since the crystal absorbs at or near those wavelengths.", "Sunlight (AM1.5G) offers 46.2 mA/cm² above the band gap of 1.04 eV, of which a film 500 nm thick on a mirror, with no reflection at its front, absorbs 35.4 by direct transitions. With only the radiative loss of a perfect absorber with that gap, a film's efficiency would be 24.1%. That is as uncertain as the absorption near the edge.", "The shift exceeds the gap that it corrects, so the strength of the absorption near the edge is uncertain. Where that absorption is strong, the index is uncertain too, even at long wavelengths. In a magnet one shift for all transitions is crude, and those within an ion's own shell, which colour many such crystals, are missing. With Np, spin–orbit coupling could lower the edge by anything from almost nothing to about 1.2 eV, and no value from this spectrum is corrected for that. If p, d or f levels of Hg and Np form a band edge, spin–orbit coupling mixes them, which can brighten a weak or forbidden transition, though not one that parity forbids. r²SCAN+rVV10 misplaces the f levels of Np, so the transitions from or to them are unreliable.", "The remaining notes are on the crystal's structure and ground state.", "The crystal's relaxation moved far from the starting structure.", "The crystal's strongest bonds, judged by their lengths, formed layers before its relaxation, and now form a three-dimensional network.", "The magnetic order is undecided, since the lowest states are too close to rank with confidence.", "The gap depends on the order: in r²SCAN+rVV10 and on the same k-points, another state, with opposed spins and no net moment, has a gap that is 0.10 eV wider."]}, "run_times": {"this_property": ["HSE06 single point with band energies, 2 runs (9 atoms, 3×3×3 k-mesh, bands at 5 k-points, spin-polarised): 2.5 to 4.3 min each on 16 vCPUs.", "PBEsol+U single point, 2 runs (9 atoms, 2×2×2 k-mesh, spin-polarised): 8 to 15 s each on 4 vCPUs (Intel Xeon).", "PBEsol+U search for the lowest filling of the orbitals (9 atoms, 2×2×2 k-mesh, spin-polarised, light settings): 88 s on 4 vCPUs (Intel Xeon).", "r²SCAN+rVV10 single point with independent-particle optics, 2 runs (9 atoms, 150 k-points, spin-polarised): 43 s (1 k-point for the optics, 25 empty bands) and 3.0 min (71 empty bands, k·p interpolation between the k-points) on 16 vCPUs (AMD EPYC).", "Together these used 2.9 vCPU-hours."]}}